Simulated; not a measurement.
{"formula": "SrMg30TiO32", "space_group": "P4/mmm", "property": "electric field gradients and quadrupole couplings", "method": {"name": "r²SCAN+U (U = 1.4 eV on Ti)", "program": "dft", "known_error": "In our tests on 74 crystals, none a known magnet or with a U, 83 quadrupole couplings lay typically 10% from the measured ones, but small ones can be far off, and in four salts with nearly degenerate d orbitals Fe's Mössbauer splittings were mostly 1.6 to 3 times too large."}, "notes": ["The gradients are for atoms at rest. Vzz is the tensor's principal value of largest size. A coupling is the size of eQVzz/h, for the isotope's tabulated quadrupole moment Q (Stone, IAEA, INDC(NDS)-0833, 2021). A site's number counts its element's sites in the structure's order.", "The gradients are those of the magnetic state, whose order, uneven filling of the orbitals or slight distortion can give a site a gradient or an asymmetry that the structure's symmetry forbids. Where it makes a site's atoms differ, the largest is given. An NQR line leaves out the hyperfine field of that order, which would split it.", "The remaining notes are on the crystal's structure and ground state.", "In our tests on oxides, the gap in r²SCAN with a U missed measured ones by 0.5 eV on average, and was about as often too wide as too narrow.", "r²SCAN+U can choose the wrong magnetic order, or give one to a crystal that really has none."], "caution": "Some of these results are doubtful; see the notes after them.", "structure": {"cell": {"a": 8.507, "c": 8.526}, "sites": [["Sr", "1a", 0, 0, 0], ["Mg", "1b", 0, 0, 0.5], ["Mg", "1d", 0.5, 0.5, 0.5], ["Mg", "2e", 0, 0.5, 0.5], ["Mg", "2f", 0, 0.5, 0], ["Mg", "4j", 0.253, 0.253, 0], ["Mg", "4k", 0.2506, 0.2506, 0.5], ["Mg", "8s", 0.2553, 0, 0.2556], ["Mg", "8t", 0.2504, 0.5, 0.2519], ["Ti", "1c", 0.5, 0.5, 0], ["O", "2g", 0, 0, 0.2703], ["O", "2h", 0.5, 0.5, 0.2611], ["O", "4i", 0, 0.5, 0.2543], ["O", "4l", 0.27, 0, 0], ["O", "4m", 0.2533, 0, 0.5], ["O", "4n", 0.2482, 0.5, 0], ["O", "4o", 0.2493, 0.5, 0.5], ["O", "8r", 0.2498, 0.2498, 0.2495]], "relaxed_in": "r²SCAN+U (U = 1.4 eV on Ti)", "starting_structure": "a calculated one from the Materials Project"}, "values": {"sites": {"Sr": {"Vzz_1e21_V_per_m2": 0.35, "asymmetry": 0.0, "isotope": "87Sr", "quadrupole_coupling_size_MHz": 2.6, "highest_NQR_line_MHz": 0.434}, "Mg1": {"Vzz_1e21_V_per_m2": -3.07, "asymmetry": 0.0, "isotope": "25Mg", "quadrupole_coupling_size_MHz": 14.8, "highest_NQR_line_MHz": 4.43}, "Mg2": {"Vzz_1e21_V_per_m2": -1.2, "asymmetry": 0.0, "isotope": "25Mg", "quadrupole_coupling_size_MHz": 5.77, "highest_NQR_line_MHz": 1.73}, "Mg3": {"Vzz_1e21_V_per_m2": 0.31, "asymmetry": 0.3, "isotope": "25Mg", "quadrupole_coupling_size_MHz": 1.5, "highest_NQR_line_MHz": 0.442}, "Mg4": {"Vzz_1e21_V_per_m2": -2.95, "asymmetry": 0.24, "isotope": "25Mg", "quadrupole_coupling_size_MHz": 14.2, "highest_NQR_line_MHz": 4.22}, "Mg5": {"Vzz_1e21_V_per_m2": 0.41, "asymmetry": 0.72, "isotope": "25Mg", "quadrupole_coupling_size_MHz": 1.98, "highest_NQR_line_MHz": 0.549}, "Mg6": {"Vzz_1e21_V_per_m2": 0.165, "asymmetry": 0.7, "isotope": "25Mg", "quadrupole_coupling_size_MHz": 0.793, "highest_NQR_line_MHz": 0.221}, "Mg7": {"Vzz_1e21_V_per_m2": -0.29, "asymmetry": 0.94, "isotope": "25Mg", "quadrupole_coupling_size_MHz": 1.41, "highest_NQR_line_MHz": 0.378}, "Mg8": {"Vzz_1e21_V_per_m2": -0.103, "asymmetry": 0.48, "isotope": "25Mg", "quadrupole_coupling_size_MHz": 0.495, "highest_NQR_line_MHz": 0.143}, "Ti": {"Vzz_1e21_V_per_m2": -5.82, "asymmetry": 0.0, "Vzz_axis": "along c (towards a neighbouring O)", "isotope": "49Ti", "quadrupole_coupling_size_MHz": 34.8, "highest_NQR_line_MHz": 7.45}, "O1": {"Vzz_1e21_V_per_m2": -3.96, "asymmetry": 0.0, "isotope": "17O", "quadrupole_coupling_size_MHz": 2.45, "highest_NQR_line_MHz": 0.735}, "O2": {"Vzz_1e21_V_per_m2": 0.022, "asymmetry": 0.0, "isotope": "17O", "quadrupole_coupling_size_MHz": 0.013, "highest_NQR_line_MHz": 0.004}, "O3": {"Vzz_1e21_V_per_m2": 0.6, "asymmetry": 0.5, "isotope": "17O", "quadrupole_coupling_size_MHz": 0.371, "highest_NQR_line_MHz": 0.107}, "O4": {"Vzz_1e21_V_per_m2": -4.07, "asymmetry": 0.04, "isotope": "17O", "quadrupole_coupling_size_MHz": 2.52, "highest_NQR_line_MHz": 0.755}, "O5": {"Vzz_1e21_V_per_m2": 0.69, "asymmetry": 0.38, "isotope": "17O", "quadrupole_coupling_size_MHz": 0.424, "highest_NQR_line_MHz": 0.124}, "O6": {"Vzz_1e21_V_per_m2": 0.56, "asymmetry": 0.54, "isotope": "17O", "quadrupole_coupling_size_MHz": 0.346, "highest_NQR_line_MHz": 0.099}, "O7": {"Vzz_1e21_V_per_m2": -0.39, "asymmetry": 0.86, "isotope": "17O", "quadrupole_coupling_size_MHz": 0.24, "highest_NQR_line_MHz": 0.065}, "O8": {"Vzz_1e21_V_per_m2": 0.162, "asymmetry": 0.92, "isotope": "17O", "quadrupole_coupling_size_MHz": 0.1, "highest_NQR_line_MHz": 0.027}}}, "ground_state": {"method": "r²SCAN+U", "program": "dft", "energy_above_hull_meV_per_atom": 62, "magnetic_order": "ferromagnetic", "kind_of_order_is_decided_in_this_method": false}, "notes_on_the_results": {"notes": ["Where the asymmetry is near 1, Vzz's sign and axis say little.", "The remaining notes are on the crystal's structure and ground state.", "The lowest calculated mixture of competing phases rests on the fitted energy of Ti, with which that metal's compounds are usually off by 0.1 eV for each of its atoms, and seldom by over 0.3. Alloys and other metal-rich compounds of Ti are left out in r²SCAN+U, and one of them might lower the mixture.", "The magnetic order is undecided, since the lowest states are too close to rank with confidence. The spins lie 8.5 Å or more apart and hardly couple, so they would be paramagnetic at all but the lowest temperatures.", "The electrons with a U may settle in several states, and this is the lowest that a search found in this cell."]}, "run_times": {"this_property": ["r²SCAN+U single point with electric field gradients (64 atoms, 72 k-points, spin-polarised): 1.7 min on 16 vCPUs (Intel Xeon)."]}}